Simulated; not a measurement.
{"material": "Pm-3m ScPd₃(111) on Pm-3m LaB₆(111)", "family": "joints between two conductors", "design": {"substrate": "LaB6", "film": "ScPd3", "fit": 1}, "method": "One abrupt interface between two stoichiometric slabs in vacuum, at 0 K, with the film strained to the substrate. Indices are on the axes of each space group's standard setting. Each crystal was relaxed beforehand in r²SCAN+rVV10 in VASP. The learned potential PET-MAD ranked its faces and endings, and with D3 chose the arrangement, and but for magnetic metals and some other magnets set the film's thinning and inner displacements and each slab's far face, which DFT holds as they are. r²SCAN+rVV10 in our DFT code (PAW, 480 eV, dipole correction) relaxed up to 6 Å on each side of the interface, and the same atoms of each slab alone, for up to three pairs of endings. The values are those of the pair with the highest work of separation less the cost of its two cuts, which is the potential's less what the bare slabs gain in DFT.", "check_against_measurements": {"summary": "The works were compared with published values for 30 pairs. The 6 pairs of solid elements, whose values rest on estimated surface energies, were 0.27 J/m² off (root mean square), but the 24 of a metal on a carbide, nitride or boride, mostly measured as liquid drops and then raised by 28% (the median by which the solid metals' calculated surface energies exceed their liquids' measured surface tensions), were 1.3 J/m² too high on average, and their differences hardly beat predicting none (1.15 against 1.26 J/m²). The work functions of 41 faces, nearly all of elements, were 0.31 eV off, and 0.11 eV too low on average. Works between other compounds, and the distance, are unchecked. About a fifth of the library was added after this comparison: most of its magnets, ordered alloys and semimetals, every crystal of over 24 atoms, and those with Pr, Nd or a noble gas.", "properties": {"work of separation": {"bar": "missed, with an error in a change of 1.18 J/m², against a bar of 0.45 and 1.44 for predicting no change", "least_change_taken_as_resolved": "1.45 J/m²"}, "contact potential": {"bar": "missed, with an error in a change of 0.41 eV, against a bar of 0.30 and 0.82 for predicting no change", "least_change_taken_as_resolved": "0.45 eV"}}}, "warnings": ["Nothing tests how far the two crystals would react in time, or whether this interface could be grown. Other faces, endings or oxygen contents can give very different values."], "substrate": {"formula": "LaB6", "space_group": "Pm-3m", "lattice_lengths_A": [4.148, 4.148, 4.148], "face": "(111)", "cells_in_the_ending": 1, "outer_planes_before_relaxing": "B₃, La at 0.5 Å, B₃ at 1.0 Å, B₃ at 2.4 Å", "on_the_relaxed_bare_face": "each element's outermost atom lies at a depth of 0.0 Å for B and 0.4 Å for La", "bare_work_function_eV": 3.89}, "film": {"formula": "ScPd3", "space_group": "Pm-3m", "lattice_lengths_A": [3.966, 3.966, 3.966], "face": "(111)", "cells_in_the_ending": 1, "outer_planes_before_relaxing": "ScPd₃, ScPd₃ at 2.3 Å", "on_the_relaxed_bare_face": "each element's outermost atom lies at a depth of 0.0 Å for Pd and 0.1 Å for Sc", "note": "The lattice lengths are the unstrained crystal's, and the bare levels the strained film's.", "bare_work_function_eV": 4.42}, "fit": "1 cell of ScPd₃(111) on 1 of LaB₆(111), with [01-1] along [10-1], in 29.8 Å² and 59 atoms; the film is strained by +4.6% and +4.6% in the plane and −3.1% along its normal", "values": {"work_of_separation_J_per_m2": 3.51, "shortest_distance_across_A": 2.26, "contact_potential_eV": 0.53}, "standard_errors": {}, "definitions": {"work_of_separation_J_per_m2": "The energy to part the interface into two relaxed slabs, with the film still strained.", "shortest_distance_across_A": "The shortest distance between an atom of the substrate and one of the film.", "contact_potential_eV": "The film's work function less the substrate's, on the bare faces that join."}, "search": ["the learned potential PET-MAD, with D3's dispersion, relaxed 32 placings, and has a work of separation of 3.38 J/m² for this one", "LaB₆ ends, before relaxing and in one cell of its face, in B₃, La at 0.5 Å, B₃ at 1.0 Å, B₃ at 2.4 Å", "ScPd₃ ends, before relaxing and in one cell of its face, in ScPd₃, ScPd₃ at 2.3 Å"], "other_endings": [], "bonding": "shortest distance across 2.26 Å (Pd–B, the film's atom first); contacts within 1.17 times their covalent radii and 0.7 Å of both atoms' shortest: Pd–B 20.1 per nm² at 2.26 Å, Sc–B 20.1 per nm² at 2.71–2.79 Å", "structure": {"cell_A": [[5.866, 0.0, 0.0], [-2.933, 5.08, 0.0], [0.0, 0.0, 38.4]], "symbols": "B B B La B B B B B B La B B B B B B La B B B B B B La B B B B B B La B B B Sc Pd Pd Pd Sc Pd Pd Pd Sc Pd Pd Pd Sc Pd Pd Pd Sc Pd Pd Pd Sc Pd Pd Pd", "substrate_atoms": 35, "positions_from_the_learned_potential_A": [[5.06, 0.46, 7.62], [2.94, 4.15, 7.62], [0.81, 0.46, 7.62], [-0.01, 3.38, 8.03], [3.8, 1.2, 8.35], [2.93, 2.69, 8.34], [2.07, 1.2, 8.35], [2.06, 2.2, 9.83], [2.93, 0.69, 9.83], [3.8, 2.2, 9.83], [2.94, 5.07, 10.38], [0.88, 2.88, 10.8], [-0.0, 4.4, 10.81], [-0.88, 2.88, 10.8], [-0.88, 3.9, 12.25], [-0.0, 2.37, 12.25], [0.88, 3.9, 12.25], [2.93, 1.69, 12.73], [-2.06, 4.58, 13.23], [-0.0, 1.01, 13.23], [2.05, 4.58, 13.23], [4.98, 0.51, 14.65], [2.93, 4.07, 14.65], [0.88, 0.51, 14.65], [0.0, 3.38, 15.3], [3.81, 1.19, 15.64], [2.93, 2.71, 15.64], [2.05, 1.19, 15.64], [2.04, 2.21, 17.09], [2.93, 0.67, 17.09], [3.82, 2.21, 17.09], [-2.93, 5.08, 17.37], [0.88, 2.88, 18.14], [-0.01, 4.41, 18.14], [-0.89, 2.88, 18.14], [2.93, 5.08, 30.66], [-0.0, 5.04, 30.78], [-1.44, 2.56, 30.78], [1.43, 2.55, 30.78], [-0.01, 3.38, 28.65], [2.93, 3.38, 28.6], [1.47, 0.84, 28.6], [4.39, 0.84, 28.6], [2.93, 1.69, 26.39], [-0.0, 1.69, 26.39], [1.46, 4.23, 26.39], [-1.47, 4.23, 26.39], [2.93, 5.08, 24.17], [-0.0, 5.08, 24.17], [4.4, 2.54, 24.17], [1.46, 2.54, 24.17], [0.0, 3.38, 22.06], [2.93, 3.36, 21.96], [1.48, 0.85, 21.96], [4.38, 0.85, 21.96], [2.93, 1.69, 19.53], [-0.0, 1.69, 19.82], [1.47, 4.24, 19.82], [-1.48, 4.24, 19.82]], "relaxed_positions_A": [[5.06, 0.46, 7.62], [2.94, 4.15, 7.62], [0.81, 0.46, 7.62], [-0.01, 3.38, 8.03], [3.8, 1.2, 8.35], [2.93, 2.69, 8.34], [2.07, 1.2, 8.35], [2.06, 2.2, 9.83], [2.93, 0.69, 9.83], [3.8, 2.2, 9.83], [2.94, 5.07, 10.38], [0.88, 2.88, 10.8], [-0.0, 4.4, 10.81], [-0.88, 2.88, 10.8], [-0.88, 3.9, 12.25], [0.0, 2.37, 12.25], [0.88, 3.9, 12.25], [2.93, 1.69, 12.73], [-2.05, 4.57, 13.21], [0.0, 1.02, 13.21], [2.05, 4.57, 13.21], [4.99, 0.51, 14.64], [2.94, 4.06, 14.65], [0.89, 0.51, 14.65], [0.0, 3.38, 15.18], [3.82, 1.18, 15.63], [2.94, 2.71, 15.63], [2.06, 1.18, 15.63], [2.04, 2.21, 17.08], [2.94, 0.65, 17.07], [3.84, 2.21, 17.07], [-2.93, 5.08, 17.37], [0.88, 2.88, 18.11], [0.01, 4.4, 18.11], [-0.87, 2.88, 18.11], [2.93, 5.08, 30.69], [0.0, 5.04, 30.81], [-1.44, 2.56, 30.81], [1.43, 2.55, 30.81], [0.0, 3.38, 28.68], [2.93, 3.38, 28.62], [1.47, 0.84, 28.62], [4.4, 0.84, 28.62], [2.94, 1.69, 26.42], [0.0, 1.69, 26.42], [1.47, 4.23, 26.42], [-1.46, 4.23, 26.42], [2.94, 5.08, 24.2], [0.0, 5.08, 24.2], [4.4, 2.54, 24.2], [1.47, 2.54, 24.2], [0.01, 3.38, 22.09], [2.94, 3.35, 21.97], [1.5, 0.86, 21.97], [4.37, 0.86, 21.96], [2.94, 1.69, 19.58], [0.0, 1.7, 19.83], [1.46, 4.22, 19.83], [-1.45, 4.22, 19.83]], "largest_force_eV_per_A": 0.013}, "run_times": ["structure search with the learned potential PET-MAD and D3 (59 atoms): 137 s on 16 vCPUs (AMD EPYC).", "r²SCAN+rVV10 relaxation of a slab in our DFT code, 3 runs (24 to 59 atoms): 40 to 362 s each on 16 vCPUs (AMD EPYC, Intel Xeon).", "r²SCAN+rVV10 single point of a slab in our DFT code, 3 runs (24 to 59 atoms): 18 to 84 s each on 16 vCPUs (AMD EPYC, Intel Xeon)."]}